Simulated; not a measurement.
{"material": "amorphous Hf₀.₆B₀.₄O₁.₈ on InGaAs₂", "family": "amorphous insulators on silicon, germanium and other cubic channels", "design": {"channel": "InGaAs2", "host": "Hf", "guest": "B", "share": 0.4, "nitrogen": 0}, "what": "one periodic stack of amorphous Hf₀.₆B₀.₄O₁.₈ and InGaAs₂(001), with two interfaces", "formula": "Ga24Hf33In24As40B22O111", "method": "A stack is periodic, with two abrupt interfaces on InGaAs₂(001), and has no native oxide, interlayer, hydrogen or fixed charge. Both of the channel's faces end in Ga and In. The insulator has just enough extra anions to take the electrons of the faces' cut bonds. The channel is an unstrained, ordered cell of eight atoms, and not a random alloy. The insulator was melted and quenched between the faces by the learned potential PET-MAD, with every mass set to 25 u, under restraints that keep the channel whole, its back bonds free of anions, the anions apart and the film unpolarised. Then r²SCAN relaxed it for up to about eight steps at one k-point, with the channel's inner planes held, and lined up the two sides by the potentials at their atoms. The insulator's edges are medians over 6 cells of the glass alone, which PET-MAD quenched and r²SCAN relaxed. They are from PBE0 with 1/ε∞ of exact exchange, in one snapshot of PET-MAD's zero-point and 300 K vibrations. The channel's edges are HSE06's at r²SCAN's lattice, with the valence edge raised as spin–orbit coupling raises r²SCAN's. The code is our DFT code, but for the channel's lattice and spin–orbit shift and the glass's ε∞, which are VASP's.", "check_against_measurements": {"summary": "This method failed its check, against internal photoemission from one group on 12 channels and photoemission from seven groups on silicon. Between channels, a change in the insulator's conduction edge over the channel's valence edge was 0.68 eV off (root mean square), where 0.5 was allowed and predicting no change gives 0.70. A change of insulator was 0.69 eV off for electrons, against 0.64, and 0.87 for holes, against 0.92. Without silica, both were about twice as far off as predicting no change. Against internal photoemission, the conduction edges of insulators other than silica lay 0.5 eV too low on silicon, on average, and 0.5 eV too high on germanium. Barriers for holes were 0.7 eV too high on average, and Al₂O₃'s and HfO₂'s on silicon 0.9 to 2.3 eV too high. Nine of the alloy channels weren't compared, SiGe among them. The channel's gap, which the barrier for electrons subtracts, is unchecked, as are the density, the permittivity and the bonds.", "properties": {}}, "caveats": ["The potential feels no long-range field, and it sets where the ions near the interface end up, and so the interface's dipole. Melting eight pairs again in r²SCAN moved their mean barriers by up to 0.7 eV, and the standard errors leave that out.", "A stack has a gap if r²SCAN gives it over 0.3 eV at its one k-point. The others are averaged in, and the mean is unsound if they are the majority.", "By our own rule, a cell is partly crystallised if its cations' strongest Bragg peak is over half a perfect crystal's. Glassy ones have 0.15 to 0.4 of it, and some lie between.", "The hybrid's gaps of these glasses can miss those of real films by about 2 eV either way. Silica's is 9.9 eV against a measured 8.9 (Afanas'ev and Stesmans, 2000)."], "against_photoemission": "This very pair wasn't compared. In the check's HfO₂ on InGaAs₂, the insulator's conduction edge over the channel's valence edge is within 0.1 eV of one group's measured value, and the barrier for holes is 0.55 eV above what follows from that group's gap of the insulator. This design may miss by another amount.", "this_stack": {"electron_barrier_ev": 3.071, "hole_barrier_ev": 3.42, "r2scan_gap_at_one_k_point_ev": 1.567}, "mean_of_all_stacks": {"electron_barrier_ev": 3.467, "hole_barrier_ev": 3.024, "percent_with_a_gap": 100.0}, "partly_crystallised": false, "strongest_bragg_peak_of_the_cations": 0.119, "mean_atom_of_the_channel_faces": {"bonds_to_insulator_anions": 2.25, "bonds_to_insulator_cations": 0.062, "bonds_along_the_face": 0.0, "share_with_under_four_bonds": 0.0}, "largest_force_left_ev_angstrom": 0.085, "quench_ps": 13.8, "structure_from_learned_potential": {"lattice_angstrom": [[11.782, 0.0, 0.0], [0.0, 11.782, 0.0], [0.0, 0.0, 32.817]], "sites_fractional": [["Ga", 0.0265, 0.0276, 0.4504], ["In", 0.2385, 0.2446, 0.4381], ["Ga", 0.9611, 0.4892, 0.4397], ["In", 0.2648, 0.7531, 0.4549], ["Ga", 0.4675, 0.9675, 0.4495], ["In", 0.7578, 0.242, 0.449], ["Ga", 0.5057, 0.484, 0.44], ["In", 0.7112, 0.73, 0.4525], ["As", 0.1022, 0.3793, 0.4007], ["As", 0.3809, 0.114, 0.4024], ["As", 0.1173, 0.8725, 0.4095], ["As", 0.3802, 0.6198, 0.4049], ["As", 0.6162, 0.3514, 0.4012], ["As", 0.8904, 0.1213, 0.4032], ["As", 0.605, 0.8697, 0.4046], ["As", 0.8683, 0.6387, 0.4031], ["Ga", 0.9954, 0.2483, 0.3572], ["In", 0.2426, 0.9921, 0.3592], ["Ga", 0.9999, 0.7556, 0.3608], ["In", 0.2474, 0.5001, 0.3588], ["Ga", 0.4926, 0.2394, 0.3576], ["In", 0.7476, 0.9951, 0.3604], ["Ga", 0.4956, 0.7433, 0.3591], ["In", 0.7448, 0.4958, 0.3593], ["As", 0.1151, 0.125, 0.3141], ["As", 0.385, 0.375, 0.3141], ["As", 0.1151, 0.625, 0.3141], ["As", 0.385, 0.875, 0.3141], ["As", 0.6151, 0.125, 0.3141], ["As", 0.885, 0.375, 0.3141], ["As", 0.6151, 0.625, 0.3141], ["As", 0.885, 0.875, 0.3141], ["Ga", 0.0, 0.0, 0.2693], ["In", 0.25, 0.25, 0.2693], ["Ga", 0.0, 0.5, 0.2693], ["In", 0.25, 0.75, 0.2693], ["Ga", 0.5, 0.0, 0.2693], ["In", 0.75, 0.25, 0.2693], ["Ga", 0.5, 0.5, 0.2693], ["In", 0.75, 0.75, 0.2693], ["As", 0.1151, 0.375, 0.2244], ["As", 0.385, 0.125, 0.2244], ["As", 0.1151, 0.875, 0.2244], ["As", 0.385, 0.625, 0.2244], ["As", 0.6151, 0.375, 0.2244], ["As", 0.885, 0.125, 0.2244], ["As", 0.6151, 0.875, 0.2244], ["As", 0.885, 0.625, 0.2244], ["Ga", 0.0, 0.25, 0.1795], ["In", 0.25, 0.0, 0.1795], ["Ga", 0.0, 0.75, 0.1795], ["In", 0.25, 0.5, 0.1795], ["Ga", 0.5, 0.25, 0.1795], ["In", 0.75, 0.0, 0.1795], ["Ga", 0.5, 0.75, 0.1795], ["In", 0.75, 0.5, 0.1795], ["As", 0.1151, 0.125, 0.1346], ["As", 0.385, 0.375, 0.1346], ["As", 0.1151, 0.625, 0.1346], ["As", 0.385, 0.875, 0.1346], ["As", 0.6151, 0.125, 0.1346], ["As", 0.885, 0.375, 0.1346], ["As", 0.6151, 0.625, 0.1346], ["As", 0.885, 0.875, 0.1346], ["Ga", 0.0049, 0.9958, 0.0917], ["In", 0.2546, 0.2487, 0.0889], ["Ga", 0.0031, 0.4961, 0.0885], ["In", 0.2679, 0.7314, 0.0898], ["Ga", 0.5161, 0.9878, 0.0893], ["In", 0.7566, 0.2467, 0.0915], ["Ga", 0.4958, 0.5034, 0.0892], ["In", 0.747, 0.7586, 0.0873], ["As", 0.1316, 0.3809, 0.0417], ["As", 0.4046, 0.1195, 0.0485], ["As", 0.1268, 0.863, 0.0531], ["As", 0.3895, 0.6158, 0.0353], ["As", 0.6205, 0.379, 0.0507], ["As", 0.9034, 0.1322, 0.0483], ["As", 0.6224, 0.8765, 0.0356], ["As", 0.8876, 0.6284, 0.0455], ["Ga", 0.0497, 0.2259, 0.0026], ["In", 0.2724, 0.9812, 0.0125], ["Ga", 0.0175, 0.7459, 0.0049], ["In", 0.2494, 0.4963, 0.9841], ["Ga", 0.5362, 0.2321, 0.0077], ["In", 0.76, 0.0356, 0.0005], ["Ga", 0.4982, 0.7275, 0.9795], ["In", 0.7288, 0.5228, 0.0062], ["O", 0.8352, 0.9632, 0.6992], ["Hf", 0.9764, 0.612, 0.7037], ["O", 0.2871, 0.1387, 0.6586], ["O", 0.4975, 0.0886, 0.7049], ["B", 0.7579, 0.764, 0.8515], ["B", 0.573, 0.298, 0.6228], ["O", 0.3284, 0.0531, 0.8406], ["O", 0.8781, 0.3265, 0.6942], ["B", 0.3435, 0.9409, 0.8291], ["O", 0.3428, 0.3668, 0.4631], ["O", 0.4801, 0.7075, 0.6445], ["O", 0.0998, 0.634, 0.9778], ["O", 0.0359, 0.6247, 0.809], ["O", 0.5229, 0.5156, 0.8694], ["Hf", 0.8267, 0.3803, 0.6369], ["O", 0.5171, 0.5476, 0.5839], ["O", 0.4836, 0.6804, 0.9225], ["Hf", 0.9199, 0.1436, 0.6784], ["O", 0.1302, 0.0935, 0.9918], ["O", 0.3617, 0.8843, 0.474], ["O", 0.0817, 0.048, 0.8906], ["O", 0.5549, 0.8961, 0.6846], ["Hf", 0.1841, 0.1838, 0.7164], ["Hf", 0.5867, 0.8873, 0.7949], ["Hf", 0.0983, 0.8734, 0.6627], ["O", 0.6434, 0.3172, 0.8], ["Hf", 0.1478, 0.1192, 0.6201], ["O", 0.0804, 0.3788, 0.5253], ["Hf", 0.0842, 0.3454, 0.898], ["O", 0.5775, 0.7232, 0.7653], ["O", 0.5859, 0.063, 0.8146], ["B", 0.8501, 0.8428, 0.6988], ["O", 0.8328, 0.2025, 0.9102], ["Hf", 0.9605, 0.6066, 0.8741], ["O", 0.9493, 0.4525, 0.9103], ["O", 0.6382, 0.6436, 0.9721], ["Hf", 0.5977, 0.7261, 0.6939], ["O", 0.2723, 0.751, 0.7414], ["O", 0.0158, 0.0155, 0.648], ["O", 0.8946, 0.6208, 0.7561], ["O", 0.8978, 0.5467, 0.6553], ["O", 0.3883, 0.4661, 0.939], ["O", 0.9657, 0.301, 0.8437], ["Hf", 0.0746, 0.99, 0.9473], ["O", 0.252, 0.951, 0.9467], ["Hf", 0.0824, 0.2083, 0.5306], ["O", 0.8675, 0.3779, 0.4635], ["O", 0.7333, 0.141, 0.5024], ["O", 0.9601, 0.8034, 0.696], ["O", 0.91, 0.4404, 0.587], ["O", 0.4842, 0.6072, 0.7204], ["O", 0.7249, 0.3905, 0.8768], ["O", 0.0676, 0.6894, 0.908], ["Hf", 0.7371, 0.8211, 0.5661], ["O", 0.6869, 0.9786, 0.7522], ["O", 0.764, 0.1355, 0.7198], ["B", 0.137, 0.6558, 0.9385], ["O", 0.2642, 0.7917, 0.652], ["O", 0.2611, 0.8894, 0.8079], ["O", 0.8392, 0.9446, 0.5838], ["O", 0.1472, 0.6495, 0.4838], ["B", 0.4714, 0.3925, 0.95], ["O", 0.5973, 0.8102, 0.5984], ["O", 0.1536, 0.2744, 0.7734], ["O", 0.106, 0.487, 0.863], ["O", 0.8695, 0.7394, 0.8555], ["O", 0.3855, 0.33, 0.7795], ["O", 0.4529, 0.8995, 0.8344], ["Hf", 0.3883, 0.4405, 0.7309], ["B", 0.1189, 0.1136, 0.8603], ["O", 0.2839, 0.099, 0.7591], ["O", 0.7321, 0.4608, 0.5311], ["B", 0.2287, 0.6489, 0.735], ["O", 0.3268, 0.4553, 0.8441], ["O", 0.6665, 0.1819, 0.9797], ["O", 0.1513, 0.6357, 0.7027], ["O", 0.9131, 0.2359, 0.5316], ["B", 0.9112, 0.1657, 0.936], ["Hf", 0.489, 0.0832, 0.8679], ["O", 0.6156, 0.5833, 0.461], ["O", 0.8998, 0.3456, 0.766], ["O", 0.9069, 0.0595, 0.9535], ["Hf", 0.9716, 0.606, 0.6013], ["O", 0.2827, 0.6719, 0.8491], ["Hf", 0.2836, 0.2058, 0.8095], ["B", 0.3859, 0.3993, 0.4997], ["Hf", 0.8646, 0.0595, 0.5417], ["Hf", 0.2032, 0.5576, 0.8204], ["O", 0.0104, 0.1438, 0.7335], ["O", 0.4975, 0.4373, 0.4965], ["O", 0.2562, 0.553, 0.7577], ["O", 0.6758, 0.7038, 0.8712], ["O", 0.3486, 0.5191, 0.6709], ["O", 0.7619, 0.7733, 0.6999], ["O", 0.0788, 0.2137, 0.6649], ["B", 0.0727, 0.6023, 0.5088], ["O", 0.8032, 0.4145, 0.9599], ["O", 0.0864, 0.5888, 0.5509], ["O", 0.0032, 0.2358, 0.9457], ["Hf", 0.812, 0.3597, 0.8275], ["B", 0.5219, 0.62, 0.7601], ["O", 0.8671, 0.5239, 0.8206], ["O", 0.8222, 0.1725, 0.8063], ["O", 0.4564, 0.9277, 0.746], ["Hf", 0.6814, 0.1618, 0.7785], ["Hf", 0.889, 0.4093, 0.5251], ["O", 0.2483, 0.6291, 0.9332], ["O", 0.5109, 0.3735, 0.6967], ["O", 0.4437, 0.295, 0.9693], ["B", 0.4174, 0.5932, 0.5661], ["O", 0.1306, 0.4976, 0.6215], ["O", 0.5621, 0.0512, 0.4817], ["Hf", 0.1911, 0.4361, 0.5676], ["O", 0.947, 0.9973, 0.4965], ["B", 0.7566, 0.0197, 0.723], ["O", 0.0973, 0.092, 0.8199], ["B", 0.6605, 0.0462, 0.5016], ["Hf", 0.6917, 0.2817, 0.9257], ["Hf", 0.6332, 0.589, 0.9107], ["O", 0.3133, 0.5835, 0.587], ["O", 0.8147, 0.5842, 0.9183], ["O", 0.8575, 0.2187, 0.6284], ["O", 0.7192, 0.8489, 0.8259], ["O", 0.4125, 0.8624, 0.9729], ["Hf", 0.9989, 0.2074, 0.7915], ["O", 0.6589, 0.3805, 0.6231], ["Hf", 0.37, 0.5845, 0.8916], ["B", 0.931, 0.3778, 0.7276], ["O", 0.4633, 0.3431, 0.6214], ["B", 0.3001, 0.8718, 0.624], ["O", 0.2142, 0.9496, 0.6161], ["O", 0.1736, 0.3892, 0.9423], ["O", 0.4045, 0.8676, 0.6065], ["B", 0.4948, 0.7956, 0.6169], ["O", 0.1269, 0.1428, 0.4753], ["O", 0.0136, 0.4548, 0.7205], ["O", 0.3, 0.3069, 0.7062], ["B", 0.3697, 0.93, 0.9417], ["O", 0.3278, 0.4035, 0.535], ["O", 0.6933, 0.7182, 0.5168], ["O", 0.5793, 0.1911, 0.6357], ["O", 0.8502, 0.7008, 0.5811], ["O", 0.6512, 0.5834, 0.6671], ["B", 0.9321, 0.5899, 0.7934], ["O", 0.436, 0.6399, 0.5297], ["O", 0.71, 0.9576, 0.5227], ["O", 0.4286, 0.2386, 0.8468], ["B", 0.5069, 0.9735, 0.7095], ["Hf", 0.6023, 0.5671, 0.5232], ["O", 0.972, 0.5507, 0.4941], ["O", 0.4999, 0.5257, 0.7828], ["Hf", 0.4873, 0.3942, 0.8269], ["O", 0.5967, 0.1775, 0.8962], ["O", 0.0697, 0.7123, 0.6343], ["O", 0.172, 0.962, 0.7074], ["O", 0.0021, 0.8531, 0.9658], ["Hf", 0.516, 0.5065, 0.6463], ["O", 0.4333, 0.9856, 0.9141], ["Hf", 0.236, 0.6162, 0.6429], ["O", 0.0408, 0.0869, 0.5692], ["O", 0.5837, 0.4196, 0.9413], ["Hf", 0.285, 0.9188, 0.7502], ["B", 0.8542, 0.4801, 0.9313], ["O", 0.1814, 0.2575, 0.5808], ["Hf", 0.4365, 0.2196, 0.6722], ["O", 0.1787, 0.2176, 0.8657]]}, "structure_after_r2scan": {"lattice_angstrom": [[11.782, 0.0, 0.0], [0.0, 11.782, 0.0], [0.0, 0.0, 32.817]], "sites_fractional": [["Ga", 0.0257, 0.0273, 0.4508], ["In", 0.2358, 0.2422, 0.4382], ["Ga", 0.9588, 0.4919, 0.4396], ["In", 0.268, 0.7506, 0.4586], ["Ga", 0.4636, 0.9698, 0.4496], ["In", 0.7561, 0.2438, 0.4477], ["Ga", 0.5045, 0.4883, 0.4392], ["In", 0.7115, 0.7327, 0.4522], ["As", 0.0997, 0.379, 0.4015], ["As", 0.3795, 0.115, 0.4022], ["As", 0.1181, 0.8699, 0.4112], ["As", 0.3779, 0.6222, 0.4051], ["As", 0.6135, 0.3534, 0.4012], ["As", 0.8907, 0.1217, 0.4032], ["As", 0.603, 0.8715, 0.4049], ["As", 0.8678, 0.6416, 0.4028], ["Ga", 0.9955, 0.2484, 0.357], ["In", 0.2411, 0.9904, 0.3597], ["Ga", 0.0019, 0.7567, 0.3606], ["In", 0.2462, 0.4991, 0.3593], ["Ga", 0.4916, 0.2398, 0.3573], ["In", 0.747, 0.9952, 0.3605], ["Ga", 0.4953, 0.7442, 0.3591], ["In", 0.7449, 0.4961, 0.3593], ["As", 0.1151, 0.125, 0.3141], ["As", 0.385, 0.375, 0.3141], ["As", 0.1151, 0.625, 0.3141], ["As", 0.385, 0.875, 0.3141], ["As", 0.6151, 0.125, 0.3141], ["As", 0.885, 0.375, 0.3141], ["As", 0.6151, 0.625, 0.3141], ["As", 0.885, 0.875, 0.3141], ["Ga", 0.0, 0.0, 0.2693], ["In", 0.25, 0.25, 0.2693], ["Ga", 0.0, 0.5, 0.2693], ["In", 0.25, 0.75, 0.2693], ["Ga", 0.5, 0.0, 0.2693], ["In", 0.75, 0.25, 0.2693], ["Ga", 0.5, 0.5, 0.2693], ["In", 0.75, 0.75, 0.2693], ["As", 0.1151, 0.375, 0.2244], ["As", 0.385, 0.125, 0.2244], ["As", 0.1151, 0.875, 0.2244], ["As", 0.385, 0.625, 0.2244], ["As", 0.6151, 0.375, 0.2244], ["As", 0.885, 0.125, 0.2244], ["As", 0.6151, 0.875, 0.2244], ["As", 0.885, 0.625, 0.2244], ["Ga", 0.0, 0.25, 0.1795], ["In", 0.25, 0.0, 0.1795], ["Ga", 0.0, 0.75, 0.1795], ["In", 0.25, 0.5, 0.1795], ["Ga", 0.5, 0.25, 0.1795], ["In", 0.75, 0.0, 0.1795], ["Ga", 0.5, 0.75, 0.1795], ["In", 0.75, 0.5, 0.1795], ["As", 0.1151, 0.125, 0.1346], ["As", 0.385, 0.375, 0.1346], ["As", 0.1151, 0.625, 0.1346], ["As", 0.385, 0.875, 0.1346], ["As", 0.6151, 0.125, 0.1346], ["As", 0.885, 0.375, 0.1346], ["As", 0.6151, 0.625, 0.1346], ["As", 0.885, 0.875, 0.1346], ["Ga", 0.0018, 0.9986, 0.0916], ["In", 0.2515, 0.2515, 0.0888], ["Ga", 0.0009, 0.4975, 0.0885], ["In", 0.2659, 0.7336, 0.0896], ["Ga", 0.5129, 0.9893, 0.0888], ["In", 0.7545, 0.2492, 0.0916], ["Ga", 0.493, 0.506, 0.0888], ["In", 0.7442, 0.7606, 0.0875], ["As", 0.1256, 0.3815, 0.0413], ["As", 0.399, 0.1203, 0.0484], ["As", 0.1225, 0.8657, 0.0536], ["As", 0.3857, 0.6185, 0.0351], ["As", 0.6177, 0.3808, 0.0509], ["As", 0.8975, 0.1325, 0.0478], ["As", 0.6176, 0.8775, 0.0349], ["As", 0.8833, 0.6292, 0.0459], ["Ga", 0.0405, 0.2271, 0.0023], ["In", 0.2636, 0.9849, 0.0117], ["Ga", 0.0106, 0.7512, 0.006], ["In", 0.2407, 0.5006, 0.9849], ["Ga", 0.5278, 0.2372, 0.0083], ["In", 0.7517, 0.0393, 0.9995], ["Ga", 0.4916, 0.7327, 0.9785], ["In", 0.7209, 0.5285, 0.0063], ["O", 0.8217, 0.9733, 0.6994], ["Hf", 0.97, 0.6207, 0.7012], ["O", 0.2692, 0.1495, 0.6633], ["O", 0.4887, 0.1058, 0.7078], ["B", 0.7443, 0.7665, 0.8515], ["B", 0.5534, 0.3074, 0.6229], ["O", 0.3155, 0.0619, 0.838], ["O", 0.861, 0.3375, 0.694], ["B", 0.3296, 0.9486, 0.828], ["O", 0.3361, 0.3637, 0.4644], ["O", 0.4675, 0.7235, 0.6445], ["O", 0.0936, 0.639, 0.9795], ["O", 0.0249, 0.6376, 0.8094], ["O", 0.509, 0.5134, 0.8709], ["Hf", 0.8102, 0.3882, 0.6366], ["O", 0.5083, 0.5587, 0.5832], ["O", 0.4767, 0.6854, 0.9214], ["Hf", 0.9057, 0.1523, 0.6781], ["O", 0.1218, 0.0959, 0.9909], ["O", 0.3593, 0.8876, 0.4756], ["O", 0.0696, 0.055, 0.8897], ["O", 0.5381, 0.9103, 0.687], ["Hf", 0.1669, 0.2119, 0.7156], ["Hf", 0.5742, 0.8977, 0.796], ["Hf", 0.0821, 0.8774, 0.66], ["O", 0.6292, 0.3282, 0.8003], ["Hf", 0.1345, 0.1304, 0.6205], ["O", 0.0725, 0.3838, 0.5255], ["Hf", 0.0728, 0.3538, 0.8977], ["O", 0.5641, 0.7359, 0.7672], ["O", 0.5738, 0.0739, 0.8153], ["B", 0.8345, 0.8527, 0.6984], ["O", 0.8219, 0.2075, 0.91], ["Hf", 0.9489, 0.6156, 0.8745], ["O", 0.9391, 0.4602, 0.9102], ["O", 0.629, 0.6453, 0.9713], ["Hf", 0.5828, 0.7381, 0.6938], ["O", 0.2788, 0.7589, 0.7405], ["O", 0.0054, 0.0269, 0.6492], ["O", 0.8907, 0.6324, 0.7544], ["O", 0.8829, 0.5509, 0.6551], ["O", 0.3788, 0.4737, 0.9401], ["O", 0.9493, 0.3113, 0.8431], ["Hf", 0.0651, 0.9934, 0.9463], ["O", 0.2422, 0.9537, 0.9458], ["Hf", 0.075, 0.2134, 0.5301], ["O", 0.8615, 0.3824, 0.4628], ["O", 0.7283, 0.1458, 0.5016], ["O", 0.9417, 0.811, 0.6932], ["O", 0.8959, 0.4441, 0.5867], ["O", 0.4759, 0.6179, 0.7218], ["O", 0.7167, 0.4046, 0.8777], ["O", 0.0552, 0.6931, 0.9099], ["Hf", 0.7267, 0.8299, 0.5659], ["O", 0.6769, 0.9878, 0.7536], ["O", 0.7491, 0.145, 0.7196], ["B", 0.1278, 0.6608, 0.9397], ["O", 0.2448, 0.7967, 0.6438], ["O", 0.2458, 0.8969, 0.8072], ["O", 0.8321, 0.95, 0.5835], ["O", 0.1428, 0.6507, 0.4854], ["B", 0.46, 0.3988, 0.9518], ["O", 0.5893, 0.8255, 0.6], ["O", 0.1369, 0.2914, 0.7746], ["O", 0.0928, 0.4948, 0.8621], ["O", 0.857, 0.7493, 0.8562], ["O", 0.3712, 0.3395, 0.7787], ["O", 0.4381, 0.9064, 0.8343], ["Hf", 0.3792, 0.455, 0.7314], ["B", 0.1051, 0.1215, 0.8595], ["O", 0.2586, 0.1114, 0.7557], ["O", 0.7234, 0.468, 0.5308], ["B", 0.225, 0.6614, 0.7347], ["O", 0.3123, 0.4642, 0.8436], ["O", 0.6565, 0.1867, 0.9789], ["O", 0.1447, 0.6509, 0.7034], ["O", 0.9059, 0.241, 0.5306], ["B", 0.9023, 0.171, 0.9354], ["Hf", 0.4743, 0.0949, 0.8672], ["O", 0.6112, 0.5898, 0.4607], ["O", 0.8861, 0.3585, 0.7654], ["O", 0.8984, 0.0652, 0.9532], ["Hf", 0.956, 0.6077, 0.6007], ["O", 0.2688, 0.6803, 0.8505], ["Hf", 0.2664, 0.2154, 0.8083], ["B", 0.379, 0.4037, 0.4997], ["Hf", 0.8578, 0.0645, 0.5407], ["Hf", 0.1909, 0.5685, 0.8203], ["O", 0.9961, 0.1584, 0.7329], ["O", 0.4893, 0.4456, 0.4956], ["O", 0.2466, 0.5647, 0.758], ["O", 0.6658, 0.6929, 0.8669], ["O", 0.3405, 0.5343, 0.6716], ["O", 0.7443, 0.7861, 0.7021], ["O", 0.0621, 0.2289, 0.6638], ["B", 0.0649, 0.6054, 0.5095], ["O", 0.7933, 0.4207, 0.9598], ["O", 0.075, 0.5941, 0.552], ["O", 0.9935, 0.2419, 0.9454], ["Hf", 0.7978, 0.3736, 0.8266], ["B", 0.5107, 0.6321, 0.7617], ["O", 0.8561, 0.5361, 0.8192], ["O", 0.8061, 0.1845, 0.8049], ["O", 0.4418, 0.9467, 0.7482], ["Hf", 0.665, 0.1728, 0.7778], ["Hf", 0.8796, 0.4134, 0.524], ["O", 0.2394, 0.6362, 0.9339], ["O", 0.4998, 0.3821, 0.698], ["O", 0.429, 0.3056, 0.9732], ["B", 0.4073, 0.602, 0.5653], ["O", 0.1227, 0.4984, 0.6214], ["O", 0.5556, 0.0577, 0.4814], ["Hf", 0.1838, 0.4403, 0.5673], ["O", 0.9444, 0.0006, 0.4972], ["B", 0.7434, 0.0293, 0.7235], ["O", 0.083, 0.1028, 0.8188], ["B", 0.6547, 0.0517, 0.5006], ["Hf", 0.6821, 0.288, 0.9258], ["Hf", 0.6247, 0.5876, 0.9099], ["O", 0.3055, 0.591, 0.5874], ["O", 0.806, 0.5928, 0.9197], ["O", 0.8406, 0.2264, 0.6285], ["O", 0.6998, 0.8582, 0.8302], ["O", 0.4056, 0.8686, 0.9715], ["Hf", 0.9825, 0.218, 0.7914], ["O", 0.6409, 0.3887, 0.6239], ["Hf", 0.3589, 0.5912, 0.892], ["B", 0.9165, 0.3889, 0.7266], ["O", 0.4445, 0.355, 0.6226], ["B", 0.2882, 0.8849, 0.621], ["O", 0.2057, 0.967, 0.6154], ["O", 0.1629, 0.3995, 0.9412], ["O", 0.3965, 0.886, 0.6068], ["B", 0.4848, 0.812, 0.6172], ["O", 0.1234, 0.1442, 0.4762], ["O", 0.0026, 0.4625, 0.7189], ["O", 0.2851, 0.3289, 0.7055], ["B", 0.3602, 0.9357, 0.9406], ["O", 0.3225, 0.4111, 0.5355], ["O", 0.6852, 0.7246, 0.5173], ["O", 0.5573, 0.1993, 0.6348], ["O", 0.8388, 0.7079, 0.582], ["O", 0.637, 0.5957, 0.6667], ["B", 0.923, 0.6022, 0.7924], ["O", 0.4242, 0.6484, 0.5287], ["O", 0.7032, 0.9626, 0.5218], ["O", 0.4098, 0.2473, 0.8463], ["B", 0.4938, 0.9896, 0.7119], ["Hf", 0.5942, 0.5743, 0.5223], ["O", 0.9648, 0.5549, 0.4942], ["O", 0.4883, 0.5385, 0.7848], ["Hf", 0.472, 0.4013, 0.8267], ["O", 0.5796, 0.1933, 0.8952], ["O", 0.0508, 0.7069, 0.6376], ["O", 0.1516, 0.9389, 0.7078], ["O", 0.9932, 0.8588, 0.967], ["Hf", 0.5036, 0.5187, 0.6449], ["O", 0.4216, 0.9956, 0.9134], ["Hf", 0.223, 0.6211, 0.6422], ["O", 0.0297, 0.0967, 0.5702], ["O", 0.5729, 0.4221, 0.9432], ["Hf", 0.2701, 0.9283, 0.7498], ["B", 0.8443, 0.4871, 0.9314], ["O", 0.1747, 0.263, 0.5806], ["Hf", 0.4214, 0.2322, 0.6737], ["O", 0.1656, 0.2251, 0.8652]]}, "definitions": "The barrier for holes is the channel's valence edge less the insulator's, and that for electrons is the insulator's conduction edge less the channel's. By our own rule, the glass's valence edge passes over one filled level for every 20 anions, which in oxides usually puts it 0.2 to 0.7 eV under the highest, and with nitrogen can put it further. Its conduction edge passes over up to as many empty levels that are spread over fewer than ten atoms.", "run_times": ["r²SCAN and HSE06 on the channel's crystal in our DFT code (8 atoms): 279 s on 16 vCPUs (AMD EPYC).", "melt, quench and vibrations of the glass with PET-MAD, 6 runs (112 atoms): 1,293 to 2,456 s each on 4 vCPUs (AMD EPYC, Intel Xeon).", "r²SCAN relaxation of the glass in our DFT code, 6 runs (112 atoms): 254 to 1,064 s each on 16 vCPUs (AMD EPYC, Intel Xeon).", "levels of the glass in our DFT code, once with HSE06 and twice with dielectric-dependent PBE0, 6 runs (112 atoms): 406 to 943 s each on 16 vCPUs (AMD EPYC, Intel Xeon).", "melt and quench of the insulator on the channel with PET-MAD, 10 runs (254 atoms): 772 to 2,108 s each on 16 vCPUs (AMD EPYC, Intel Xeon).", "r²SCAN relaxation of the stack in our DFT code, 10 runs (254 atoms): 382 to 795 s each on 16 vCPUs (Intel Xeon)."]}